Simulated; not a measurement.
{"formula": "Cu2HfGe", "space_group": "Cmcm", "property": "relaxed structure and formation energy", "method": {"name": "r²SCAN", "program": "dft", "known_error": "On alloys and other crystals with few anions or none in our tests, it missed measured formation enthalpies by 0.05 eV per atom and volumes by 1.5% on average. Its competing phases and elements may have used any of our builds. Put on one zero, their energies agreed within 0.13 meV per atom in nine of ten, but about one magnetic run in fifty ended in another state."}, "notes": ["A learned potential took the relaxation's first steps, and DFT finished it. No distortion of lower symmetry was looked for, except any that an order of spins or orbitals brings, so the crystal may be unstable against one.", "The values with spin–orbit coupling rest on a further run, with no atom moved. All the others leave it out.", "The hull is built from a list of measured and predicted phases of these elements, in the same method. Most of those were relaxed by a learned potential and then loosely by DFT, which in a few left the potential's cell as it was.", "In our tests the cohesive energies of 22 transition metals missed by 0.4 eV per atom on average, and a compound carries its elements' errors in proportion.", "The states at the Fermi level are averaged over about 0.1 eV.", "The formation energy is relative to fcc Cu, hcp Hf and diamond Ge.", "Our list of phases has no other structure of this formula, so none was compared."], "values": {"formation_energy_eV_per_atom": -0.319, "energy_above_hull_meV_per_atom": 93, "cohesive_energy_eV_per_atom": 4.83, "band_gap_eV": 0.0, "states_at_fermi_level_per_eV_per_atom": 0.31, "unenhanced_sommerfeld_coefficient_mJ_per_K2_per_mol_of_atoms": 0.73, "density_g_per_cm3": 10.6, "volume_Å3_per_atom": 14.81, "magnetic_order": "none", "formation_energy_with_spin_orbit_eV_per_atom": -0.317, "band_gap_with_spin_orbit_eV": 0.0, "states_at_fermi_level_with_spin_orbit_per_eV_per_atom": 0.32, "dimensions_of_bonding": 3, "is_polar": false, "nearest_neighbours_Å": {"Cu–Cu": 2.44, "Cu–Ge": 2.46, "Hf–Ge": 2.73}, "neighbours": {"Cu": "2 Cu at 2.44 and 2.48 Å, 3 Ge (2 at 2.46 and 1 at 2.50 Å) and 5 Hf (2 at 2.79, 2 at 3.02 and 1 at 3.08 Å)", "Hf": "3 Ge (1 at 2.73 and 2 at 2.81 Å), 10 Cu (4 at 2.79, 4 at 3.02 and 2 at 3.08 Å) and 2 Hf at 3.51 Å [2 more Ge at 3.39 Å]", "Ge": "6 Cu (4 at 2.46 and 2 at 2.50 Å) and 3 Hf (1 at 2.73 and 2 at 2.81 Å)"}, "shortest_distances_of_other_pairs_Å": {"Ge–Ge": 3.82}, "lowest_mixture_of_other_formulas": [{"formula": "HfCuGe", "space_group": "I4/mmm", "share_of_atoms": 0.75, "formation_energy_eV_per_atom": -0.549, "structure_is_from": "the Materials Project"}, {"formula": "Cu", "share_of_atoms": 0.25}], "energy_above_that_mixture_meV_per_atom": 93}, "structure": {"cell": {"a": 3.941, "b": 9.488, "c": 6.337}, "sites": [["Cu", "8f", 0, 0.1232, 0.0541], ["Hf", "4c", 0, 0.4199, 0.25], ["Ge", "4c", 0, 0.7081, 0.25]], "relaxed_in": "r²SCAN", "before_relaxation": {"source": "a calculated one from the Alexandria database", "space_group": "Cmcm", "cell": {"a": 3.965, "b": 9.548, "c": 6.423}, "sites": [["Cu", "8f", 0, 0.1233, 0.0538], ["Hf", "4c", 0, 0.4208, 0.25], ["Ge", "4c", 0, 0.709, 0.25]]}}, "notes_on_the_results": {"notes": ["No lower state came from starting with parallel spins."]}, "run_times": {"relaxation_and_ground_state": ["The learned potential PET-MAD, first guess at the structure, which DFT may not use (8 atoms): 14 s on 4 vCPUs (Intel Xeon).", "r²SCAN single point, 5 runs (8 atoms): from 8 s (300 k-points, light settings) to 20 s (800 k-points) on 4 vCPUs (Intel Xeon), summing to 63 s.", "r²SCAN relaxation, 2 runs (8 atoms): 7 s (800 k-points, 4 steps) and 12 s (320 k-points, 5 steps) on 16 vCPUs.", "r²SCAN single point with band energies (8 atoms, 360 k-points, bands at 330 k-points): 14 s on 16 vCPUs (Intel Xeon).", "r²SCAN single point with density of states (8 atoms, 162 k-points, 1,296-point k-mesh for the density of states): 17 s on 4 vCPUs (Intel Xeon).", "r²SCAN+SOC single point with density of states (8 atoms, 162 k-points, 1,296-point k-mesh for the density of states): 16 s on 16 vCPUs (AMD EPYC).", "Together these used 19 vCPU-minutes."]}}